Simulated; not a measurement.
{"formula": "Cs3TmF6", "space_group": "P-1", "property": "relaxed structure and formation energy", "method": {"name": "r²SCAN", "program": "our DFT code", "known_error": "On compounds of trivalent lanthanides with 4f in the core in our tests, it missed measured volumes by 1.5% and five formation enthalpies by 0.1 eV per atom on average. Its competing phases and elements may have used any of our builds. Put on one zero, their energies agreed within 0.13 meV per atom in nine of ten, but about one magnetic run in fifty ended in another state."}, "notes": ["A learned potential took the relaxation's first steps, and DFT finished it. No distortion of lower symmetry was looked for, except any that an order of spins or orbitals brings, so the crystal may be unstable against one.", "The hull is built from a list of measured and predicted phases of these elements, in the same method. Most of those were relaxed by a learned potential and then loosely by DFT, which in a few left the potential's cell as it was.", "A label such as Cs1 counts that element's sites, in the structure's order.", "The formation energy is relative to bcc Cs, hcp Tm (taken without spin, though weak 5d moments would lower that metal by about 25 meV per atom in r²SCAN with 4f frozen) and F₂ molecules.", "Tm is calculated as trivalent, with its 4f electrons held in the core, so their moment and levels are left out. Its PAW file is pslibrary's, regenerated with an added f projector that was set by agreement with VASP.", "Holding 4f in the core leaves false steps in formation energy from one lanthanide to the next. The energy above the hull mostly cancels these steps. A frozen 4f shell overstates the lanthanides' contraction. In our r²SCAN tests against measured cells, insulators' volumes were typically 2% too large with Pr or Nd and 1 to 2% too small with Dy to Tm, against 0.5% too large with Y, La or Lu. Tm's empty 4f level may really lie below the conduction band, and narrow the gap.", "The gap in r²SCAN is usually too narrow, unless a real 4f level lies inside it."], "caution": "Some of these results are doubtful; see the notes after them.", "values": {"formation_energy_eV_per_atom": -3.606, "energy_above_hull_meV_per_atom": 0, "band_gap_eV": 6.98, "gap_is_direct": false, "least_direct_gap_eV": 7.12, "density_g_per_cm3": 4.86, "volume_Å3_per_atom": 23.27, "magnetic_order_without_4f_moments": "none", "dimensions_of_bonding": 3, "is_polar": false, "nearest_neighbours_Å": {"Tm–F": 2.13, "Cs–F": 2.89}, "neighbours": {"Cs1": "6 F (2 at 2.89, 2 at 2.91 and 2 at 2.93 Å) [CsF₆ octahedron, angles 83 to 97°]", "Cs2": "9 F (6 at 2.99 to 3.29 and 3 at 3.72 to 3.77 Å) [2 more F at 4.00 to 4.12 Å]", "Tm": "6 F at 2.13 Å [TmF₆ octahedron]", "F1": "1 Tm at 2.13 Å and 4 Cs (3 at 2.89 to 3.09 and 1 at 3.77 Å)", "F2": "1 Tm at 2.13 Å and 4 Cs (3 at 2.93 to 3.29 and 1 at 3.72 Å)", "F3": "1 Tm at 2.13 Å and 4 Cs (3 at 2.91 to 3.11 and 1 at 3.75 Å)"}, "lowest_mixture_of_other_formulas": [{"formula": "Cs2TmF5", "space_group": "Pnma", "share_of_atoms": 0.8, "formation_energy_eV_per_atom": -3.774, "structure_is_from": "Alexandria"}, {"formula": "CsF", "space_group": "Fm-3m", "share_of_atoms": 0.2, "formation_energy_eV_per_atom": -2.856, "structure_is_from": "the Materials Project"}], "energy_above_that_mixture_meV_per_atom": -16}, "structure": {"cell": {"a": 6.758, "b": 6.799, "c": 7.029, "alpha": 61.56, "beta": 60.65, "gamma": 60.32}, "sites": [["Cs", "1a", 0, 0, 0], ["Cs", "2i", 0.2375, 0.2517, 0.2661], ["Tm", "1h", 0.5, 0.5, 0.5], ["F", "2i", 0.2333, 0.6667, 0.3399], ["F", "2i", 0.2693, 0.3218, 0.7998], ["F", "2i", 0.342, 0.7873, 0.6342]], "relaxed_in": "r²SCAN", "before_relaxation": {"source": "a calculated one from the Alexandria database", "space_group": "P-1", "cell": {"a": 6.873, "b": 6.907, "c": 7.088, "alpha": 61.42, "beta": 61.1, "gamma": 60.27}, "sites": [["Cs", "1a", 0, 0, 0], ["Cs", "2i", 0.2396, 0.2488, 0.27], ["Tm", "1h", 0.5, 0.5, 0.5], ["F", "2i", 0.2269, 0.6613, 0.3483], ["F", "2i", 0.2846, 0.3096, 0.8025], ["F", "2i", 0.3407, 0.7829, 0.6386]]}}, "notes_on_the_results": {"notes": ["Learned potentials relaxed some other structures of this formula and put them higher, and DFT didn't calculate them, so one may still be lower. The nearest is in space group Fm-3m, and is estimated to lie about 30 meV per atom higher.", "The relaxed crystal is itself among the listed phases, one from Alexandria.", "No moments survive from a start with parallel spins.", "The band gap is indirect, from the zone-boundary point k = (0, 0, 0.5) to Γ. The least direct gap lies at Γ. Here k is in the reciprocal axes of the conventional cell."]}, "run_times": {"relaxation_and_ground_state": ["The learned potential PET-OMat, first guess at the structure, which DFT may not use (10 atoms): 7 s on 4 vCPUs (Intel Xeon).", "Our DFT code, r²SCAN single point (10 atoms, 48 k-points, spin-polarised): 16 s on 4 vCPUs (Intel Xeon).", "Our DFT code, r²SCAN single point (10 atoms, 210 k-points): 13 s on 16 vCPUs (Intel Xeon).", "Our DFT code, r²SCAN relaxation (10 atoms, 48 k-points, 11 steps): 17 s on 16 vCPUs (Intel Xeon).", "Our DFT code, r²SCAN single point with band energies (10 atoms, 48 k-points, bands at 113 k-points): 7 s on 16 vCPUs (Intel Xeon).", "Our DFT code, r²SCAN single point with band energies (10 atoms, 48 k-points, bands at 14 k-points): 12 s on 4 vCPUs (Intel Xeon).", "Together these used 12 vCPU-minutes."]}}